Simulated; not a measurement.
{"formula": "Cs2SrU2O7", "space_group": "I4/mmm", "property": "orbital make-up of the electronic states", "method": {"name": "r²SCAN+U (U = 1 eV on uranium), with Löwdin's projections of the states", "program": "dft", "known_error": "We haven't tested it with a U on an f shell, and without a U another choice of orbitals often changes a share by 10 to 60% of itself, and typically moves a centre by 0.1 eV, or by 0.3 for an early metal's d and 0.7 for a metal's p."}, "notes": ["The DFT code projects the states on free atoms' orbitals, made orthogonal by Löwdin's method, and our own script averages over energy, so counts and shares are approximate.", "A shell's centre is the mean energy of the middle 80% of its filled states, over all its element's atoms, and its marks are the means around their 10% and 90% points. Its count includes its share of the bonds, so a formally empty shell has one too.", "What a shell has below the lowest energy that is counted, as in the 2s bands of N, O and F, is left out, so its count can be short.", "Energies are from the valence-band top, and states are counted down to −12 eV, or −17 for Cs 5p. A shell may have gaps between its marks, so its centre is a mean and needn't be a level. Weight in a distant band can pull a mark far out, and the centre too.", "The U lowers the filled states of the shell that it acts on and raises the empty ones, so these figures depend on its size.", "In reality the 5f states of U are much changed by spin–orbit coupling and by correlation, which are left out, so their figures are only a rough guide.", "The shares of the highest filled and the lowest empty state are means over any states that are degenerate with them. Those within 0.3 eV can differ, since a flatter band nearby can outweigh that state.", "The rest of the states lies in shells that aren't named, such as most elements' outer s, or in no orbital, as between the atoms. Most metals' empty p shells aren't projected on, so their neighbours' counts and shares take in part of that weight.", "The empty d shell of Sr is projected on for the shares, and not for the counts.", "The empty d shell of Cs isn't projected on, so the other atoms' shares take in part of that weight.", "The d shells of Sr and U are wide enough to take in part of the neighbours' states, so their weight in the filled states can be too high.", "These states are calculated without spin–orbit coupling, which would split Cs 5p.", "The remaining notes are on the crystal's structure and ground state.", "The ground state's moments on uranium are the spins alone, without the orbital moments that spin–orbit coupling brings. The real moments on uranium, and their order, may be quite different, or they may vanish.", "In our tests on UO₂, CeO₂ and CeF₃, the gap in r²SCAN+U was about 1 to 3 eV too narrow (against the measured gaps in Chen and Kaltsoyannis, J. Phys. Chem. C 126, 11426, 2022; Lukens et al., Chemical Science, 2023; and Itoh et al., Journal of Luminescence, 2009).", "With spin–orbit coupling a gap in r²SCAN+U is usually too narrow, so it needn't be nearer the real one than the gap without.", "r²SCAN+U can choose the wrong magnetic order, or give one to a crystal that really has none."], "caution": "The crystal's structure or ground state is in some doubt; see the notes after the results.", "values": {"filled_shells": {"Cs 5p": {"electrons_per_atom": 5.9, "centre_eV": -8.32, "lower_mark_eV": -8.7, "upper_mark_eV": -7.7}, "U 6d": {"electrons_per_atom": 1.7, "centre_eV": -3.98, "lower_mark_eV": -5.5, "upper_mark_eV": -2.8}, "U 5f": {"electrons_per_atom": 2.6, "centre_eV": -1.58, "lower_mark_eV": -3.5, "upper_mark_eV": 0.0}, "O 2p": {"electrons_per_atom": 4.8, "centre_eV": -2.88, "lower_mark_eV": -4.5, "upper_mark_eV": -1.6}}, "shares_within_0.3_eV_of_the_valence_band_top_percent": {"U 5f": 98, "the rest": 1}, "shares_within_0.3_eV_of_the_conduction_band_bottom_percent": {"U 5f": 90, "O 2p": 4, "U 6d": 3, "Sr 4d": 1, "the rest": 2}, "shares_of_the_highest_filled_state_percent": {"U 5f": 98, "O 2p": 1}, "shares_of_the_lowest_empty_state_percent": {"U 5f": 91, "O 2p": 2, "Sr 4d": 1, "U 6d": 1, "the rest": 5}}, "structure": {"cell": {"a": 4.373, "c": 23.677}, "sites": [["Cs", "4e", 0, 0, 0.1929], ["Sr", "2a", 0, 0, 0], ["U", "4e", 0, 0, 0.4097], ["O", "2b", 0, 0, 0.5], ["O", "4e", 0, 0, 0.3255], ["O", "8g", 0, 0.5, 0.0788]], "relaxed_in": "r²SCAN+U (U = 1 eV on uranium)", "starting_structure": "a calculated one from the Alexandria database"}, "ground_state": {"method": "r²SCAN+U", "program": "dft", "energy_above_hull_meV_per_atom": 0, "magnetic_order": "antiferromagnetic"}, "notes_on_the_results": {"notes": ["The highest energy at which Cs 5p holds most of the states is −7.95 eV, and the next band begins 2.90 eV above that.", "The remaining notes are on the crystal's structure and ground state.", "The electrons with a U may settle in several states, and this is the lowest that a search found in this cell."]}, "run_times": {"this_property": ["r²SCAN+U single point with density of states, 2 runs (24 atoms, 100 k-points, 900-point k-mesh for the density of states, spin-polarised): 84 s to 1.9 min each on 16 vCPUs (AMD EPYC).", "Of these, the runs added for the analysis of the shells (methods run: r²SCAN+U) used 22 vCPU-minutes.", "Of these, the runs added for the analysis of the band edges (methods run: r²SCAN+U) used 30 vCPU-minutes.", "A calculation may also rest on runs that weren't added for it."]}}